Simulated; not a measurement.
{"film": "amorphous In–Ga–Zn oxide (In:Ga:Zn = 2:2:1)", "defect": "one added H", "method": "Plane-wave PAW DFT in VASP 6.6.1, with the potentials In_d, Ga_d_GW, Zn, O and H, at 450 eV, in a periodic amorphous cell of about 72 metal atoms, made self-consistent at the one k-point (¼, ¼, ¼). Each run begins with a rough one in PBEsol, which in a charged cell gives a BRMIX warning, as it starts from neutral atoms. Every run is a single point at a structure that r²SCAN relaxed in our DFT code, in a cell that a learned potential had quenched. A defect's structure is a minimum from a search about one site. It needn't be the lowest there, nor its charge the stable one. The cell has one defect for about 100 O, and a uniform background cancels any charge. Its O are matched to the perfect film's by the least movement, which also names any vacant site, and a distance from the defect is from the nearest of that site and its H. r²SCAN and LAK are meta-GGAs, and HSE06 is a screened hybrid. A shift is a core electron's binding energy, as XPS sees it, less its element's mean in the perfect cell. An initial-state shift has no hole, and is that of the depth of r²SCAN's 1s level, for the metals too. A shift with the hole comes from the cost in total energy of taking an electron from one atom's O 1s, In 3d, Ga 2p or Zn 2p shell and out of the cell, while the valence electrons relax, without spin, and the atoms and the other core electrons are held. That cost less the 1s level's depth is set against its mean over eight O, or two atoms of that metal, drawn at random from the perfect cell, and the difference is added to the initial-state shift. A defect's cell is aligned with the perfect one on the levels of the half of the atoms that lie furthest from the defect. The atoms described are any hydroxyl's O, the nearest metal to any H on metal and, where electrons are trapped, the nearby metal or pair of metals whose spheres gain most s electrons in r²SCAN. Beside an H, those must also match the metals that hold the electrons in our DFT code. If that leaves no O or no metal, the most changed one is added, which is that within 4 Å whose 1s level the defect moves most, up or down. In, Ga and Zn count as bonded to O within 2.65, 2.35 and 2.5 Å, and to H within 2.45, 2.2 and 2.25, and H to O within 1.3.", "film's_making": "The film is modelled by 8 cubic, periodic and stoichiometric cells of 168 atoms, with no surface and no hydrogen of their own. A learned potential cooled each from a melt, at 10 K/ps from 1,900 to 700 K, at no pressure. r²SCAN relaxed the cells to zero pressure, though a cube keeps a shear stress of about 1 GPa, and aged them: it put a vacancy (neutral, and +2) or a proton at each O, or a hydride beside each metal atom, relaxed, undid that and relaxed again, and kept any form that was over 0.04 eV lower with no O–O or metal–metal bond. A wider search can still find lower ones. A sputtered or ALD film isn't made so, and its structure may differ.", "known_errors": "An initial-state shift can have the wrong sign beside a defect: in our first 450 or so defects, r²SCAN's hole added 0.4 to 1.0 eV at a hydroxyl, and took 0.3 to 1.0 eV from a metal with trapped electrons, 0.2 ± 0.1 from a hydride's metal and 0.1 ± 0.2 from an O beside a vacancy. Beside a charged defect that was alone, with no free carriers, the shifts would be roughly 0.2 eV higher for each positive charge and lower for each negative one, which can be 100% of them, and that isn't added. The few drawn atoms leave the zero of the shifts with a hole unsure by about 0.04 eV, or 8% of a shift of 0.5 eV. In five defects' cells, a cutoff of 600 eV or four k-points moved r²SCAN's shifts by at most 0.01 eV, or 2% of their mean size. Between gases, such shifts were within about 5% of those of PySCF with all electrons, though each metal had only two or three gases. No larger cell was tried, and no second code has repeated a film.", "lab_check": "Against hydroxyls' measured O 1s shifts in eight crystalline hydroxides and oxyhydroxides, r²SCAN's were 14% (0.16 eV) off on average, mostly too small, which passes our bar of 25%. LAK's and HSE06's were 12% off. In amorphous InGaZnO₄, ZnGa₂O₄ and ZnAl₂O₄, seven separations of O 1s from a metal's line, less the same in that metal's own oxide, were 92% (0.23 eV) off in r²SCAN, which misses that bar, though the sources themselves scatter by 0.1 to 0.3 eV. The shifts of metal–metal bonds in GaSe and InSe had the right sign and were 33% too small, but are too few for a test. No shift at a vacancy or a hydride was checked.", "series": "XPS shifts: added H atoms in amorphous In–Ga–Zn oxide (In:Ga:Zn = 2:2:1)", "cell": {"name": "cell 8, site 118", "atoms_with_no_defect": "In28 Ga28 Zn14 O98", "side_Å": 12.98, "film's_density_g/cm³": 5.88}, "charge": "+1", "hydrogen_is": "a hydroxyl", "atoms_within_4_Å_of_the_defect_or_described_below,_by_their_numbers_in_this_cell,_xyz_in_Å": "H 168: 0.00 0.00 0.00; O 93: 0.95 -0.11 -0.18; O 126: -2.02 0.44 -0.42; O 87: -0.55 -2.41 0.01; O 100: -1.09 -0.01 2.27; In 10: -1.30 -1.40 -1.67; O 111: 0.29 2.56 0.51; In 3: 2.07 1.35 1.08; In 25: 1.46 -2.09 1.02; In 8: -1.55 1.90 1.24; Zn 59: 1.86 -0.54 -1.95; O 118: 1.81 -0.35 2.37; In 12: 0.75 2.45 -1.61; O 149: 0.61 -1.95 -2.49; In 2: -1.73 -2.22 1.67; O 82: 2.64 1.87 -0.88; O 128: 1.01 1.00 -3.13; O 91: 2.71 -2.21 -0.73; Ga 36: 0.29 -0.59 3.56; O 90: 0.06 -2.38 2.75; Zn 56: -2.66 1.83 -1.69; O 114: -1.87 -0.27 -3.39; O 86: -1.14 2.66 -2.58; O 78: -3.26 -1.93 -0.86; In 14: -3.89 -0.36 0.33", "about_this_form": ["The film doesn't go back once this defect is undone, so its changes include a lasting rearrangement."], "atoms": [{"line": "O 1s of atom 93", "is": "a hydroxyl's O", "neighbours_(and_how_many_O_each_metal_has)": "Zn at 2.04 Å (5 O), In at 2.23 Å (6 O), In at 2.38 Å (7 O); H at 0.970 Å", "from_the_defect_Å": 0.97, "in_the_perfect_film": "Zn at 1.93 Å (5 O), In at 2.13 Å (5 O), In at 2.23 Å (6 O), In at 2.61 Å (6 O)", "moved_from_there_Å": 0.73, "initial-state_shift_in_r²SCAN_eV": 0.5, "of_which_the_change_from_the_perfect_film_eV": 1.19, "shift_with_the_hole_eV": {"r²SCAN": 1.07, "LAK": 1.2, "HSE06": 1.05}}, {"line": "In 3d of atom 12", "is": "the most changed metal within 4 Å", "neighbours": "O at 2.11, 2.12, 2.14, 2.17 and 2.18 Å; nearest metal Zn at 3.13 Å", "from_the_defect_Å": 3.02, "in_the_perfect_film": "O at 2.12, 2.14, 2.16, 2.22, 2.23 and 2.33 Å; nearest metal Zn at 3.03 Å", "moved_from_there_Å": 0.28, "initial-state_shift_in_r²SCAN_eV": 0.16, "of_which_the_change_from_the_perfect_film_eV": 0.41, "shift_with_the_hole_eV": {"r²SCAN": 0.14, "LAK": 0.14, "HSE06": 0.12}}], "other_atoms_within_4_Å": {"columns": "the atom (and its neighbours), its distance from the defect in Å, its initial-state shift in r²SCAN, and the change in that from the perfect film, in eV", "rows": ["O 126 (In3Zn) 2.11 0.10 0.24", "O 87 (In3Zn) 2.48 -0.20 -0.05", "O 100 (In3Ga) 2.52 -0.40 -0.01", "In 10 (6 O, was 5 O) 2.54 -0.15 -0.11", "O 111 (In4) 2.63 0.46 0.17", "In 3 (6 O) 2.70 -0.30 -0.15", "In 25 (7 O, was 6 O) 2.75 -0.06 0.17", "In 8 (6 O) 2.75 -0.05 0.12", "Zn 59 (5 O) 2.75 -0.29 0.12", "O 118 (In3Ga) 3.00 -0.14 -0.34", "O 149 (In2GaZn, was InGaZn2) 3.22 -0.51 -0.39", "In 2 (5 O, was 6 O) 3.27 0.13 -0.06", "O 82 (In3) 3.36 -0.52 0.12", "O 128 (In2Zn2) 3.44 -0.35 0.46", "O 91 (In2Zn2) 3.57 -0.18 0.00", "Ga 36 (6 O) 3.62 -0.51 -0.18", "O 90 (In2GaZn) 3.64 -0.29 -0.02", "Zn 56 (4 O) 3.65 0.06 0.11", "O 114 (InGaZn) 3.88 -0.23 -0.14", "O 86 (InGaZn2) 3.88 0.39 0.07", "O 78 (In2Ga, was In3Ga) 3.89 0.10 -0.18", "In 14 (4 O) 3.92 0.38 0.00"]}, "initial-state_shifts_in_r²SCAN_of_the_cell's_97_O_other_than_a_hydroxyl's": {"mean_change_from_the_perfect_film_of_the_13_within_4_Å_eV": -0.01, "greatest_eV": {"here": 0.92, "at_the_same_sites_in_the_perfect_film": 0.91}, "number_over_+0.8_eV": {"here": 1, "at_the_same_sites_in_the_perfect_film": 1}}, "rough_addition_to_the_shifts_beside_the_defect_if_it_were_alone,_with_no_background_or_free_carriers,_as_a_point_charge_in_the_film's_calculated_static_permittivity_eV": 0.21, "mean_seconds_for_one_hole_on_16_vCPUs,_with_the_last_two_starting_from_r²SCAN's_orbitals": {"the start in PBEsol": 262, "r²SCAN": 395, "LAK": 533, "HSE06": 2660}, "run_times": ["r²SCAN ground state, with core levels and field gradients, in VASP, 2 runs (168 to 169 atoms): 679 to 729 s each on 16 vCPUs (AMD EPYC).", "single points with a core hole in r²SCAN, then LAK, then HSE06, in VASP, 2 runs (169 atoms): 3,745 to 3,959 s each on 16 vCPUs (AMD EPYC).", "LAK ground state, with core levels and field gradients, in VASP (169 atoms): 956 s on 16 vCPUs (AMD EPYC).", "HSE06 ground state, with core levels and field gradients, in VASP (169 atoms): 3,615 s on 16 vCPUs (AMD EPYC)."]}